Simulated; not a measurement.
{"material": "amorphous Zn₅₄Sn₄₆ oxide", "nominal_atomic_percent": {"O": 59.35, "Sn": 18.7, "Zn": 21.95}, "how_its_cells_were_made": "The learned potential PET-MAD-S 1.6 cooled 6 melts of about 100 atoms (starting temperature 3200 to 3800 K) at 70 to 84 K/ps, with its pressure corrected to DFT's, to 45% of their starting temperature, and then to 300 K in a few ps. VASP, in r²SCAN+rVV10 without spin, then relaxed each glass's atoms and volume at 0 K. Springs kept the hot anions from pairing. So fast a quench leaves more disorder than a real glass has, and the composition may really crystallise or unmix.", "cell": "Number 1 of 6. One cell's values scatter about the glass's.", "atoms_in_the_cell": {"O": 60, "Sn": 19, "Zn": 22}, "structure": {"method": "A learned potential's quench, last relaxed in r²SCAN+rVV10 by our DFT code.", "cubic_cell_side_angstrom": 10.65, "positions_angstrom": {"O": [[0.04, 6.37, 6.73], [9.19, 4.71, 4.16], [0.21, 8.32, 0.47], [7.62, 9.83, 3.2], [3.24, 1.14, 10.02], [2.66, 9.22, 10.27], [8.63, 4.99, 1.05], [7.54, 2.58, 9.68], [7.88, 8.65, 7.9], [2.86, 4.92, 2.38], [4.02, 1.97, 7.17], [0.54, 2.75, 2.39], [0.46, 5.8, 1.9], [1.3, 4.81, 4.7], [5.61, 9.08, 4.91], [0.57, 8.79, 8.04], [5.47, 1.48, 3.92], [4.54, 5.11, 7.11], [5.55, 1.95, 1.23], [2.17, 3.31, 10.61], [10.43, 10.49, 2.95], [8.95, 1.86, 4.91], [8.07, 2.23, 2.03], [1.45, 1.41, 7.72], [5.04, 9.89, 1.0], [8.09, 7.38, 10.32], [8.75, 5.15, 8.69], [10.05, 3.46, 6.68], [6.27, 0.2, 9.45], [6.22, 5.67, 9.39], [9.35, 0.87, 7.84], [6.9, 0.23, 6.45], [6.57, 3.84, 4.6], [5.68, 6.53, 4.09], [2.54, 10.58, 2.21], [4.27, 9.84, 7.62], [0.4, 7.73, 4.5], [8.29, 8.04, 5.17], [7.9, 5.66, 6.29], [0.24, 0.79, 0.23], [0.4, 6.08, 9.77], [3.25, 7.65, 2.82], [6.85, 2.99, 7.03], [10.45, 10.14, 5.79], [5.61, 4.56, 1.77], [3.75, 3.72, 4.86], [2.68, 7.28, 7.91], [3.28, 2.34, 2.25], [5.84, 7.21, 7.24], [2.84, 6.9, 5.37], [3.11, 6.43, 10.35], [1.97, 4.32, 7.74], [2.51, 9.61, 5.39], [5.31, 8.26, 9.54], [10.53, 3.33, 9.45], [8.18, 10.14, 0.52], [4.44, 3.77, 9.48], [1.48, 1.7, 4.82], [6.22, 7.42, 1.67], [8.84, 7.28, 2.74]], "Sn": [[7.16, 1.2, 0.38], [1.41, 8.08, 6.31], [7.65, 6.69, 8.25], [2.91, 2.71, 8.69], [6.69, 8.78, 0.27], [10.6, 1.5, 6.21], [1.87, 1.55, 1.0], [1.52, 7.76, 9.55], [4.32, 10.15, 9.61], [6.34, 3.0, 2.83], [7.0, 7.94, 3.54], [6.06, 9.18, 6.92], [2.17, 3.34, 3.62], [4.39, 6.45, 8.75], [9.52, 6.47, 5.0], [9.66, 6.79, 0.91], [8.27, 3.65, 5.71], [2.82, 5.03, 6.06], [0.01, 4.82, 8.12]], "Zn": [[9.5, 9.59, 7.47], [5.18, 2.63, 5.77], [9.63, 1.58, 3.08], [6.79, 5.72, 0.71], [7.43, 1.31, 7.96], [3.17, 8.85, 1.42], [9.95, 4.29, 2.44], [5.91, 5.72, 5.77], [2.99, 0.43, 6.63], [4.46, 6.02, 2.65], [1.85, 5.14, 0.58], [6.82, 0.23, 4.55], [10.09, 9.94, 1.13], [4.15, 3.56, 0.76], [10.63, 1.44, 9.15], [1.69, 6.48, 3.37], [9.46, 9.39, 4.21], [4.44, 0.65, 2.41], [3.92, 8.32, 4.52], [6.13, 3.74, 8.66], [1.51, 10.53, 3.92], [8.89, 3.83, 10.21]]}}, "density": {"method": "The volume that VASP's r²SCAN+rVV10 gave after the learned potential's quench.", "known_error": "It was 4% from the measured density (root mean square) in 45 oxide glasses and dense films.", "g_per_cm3": 6.4}, "thermal_conductivity": {"method": "Calculated by the harmonic theory of Allen and Feldman, in r²SCAN+rVV10 without spin, by our plane-wave PAW DFT code. That relaxed the cell's atoms again at its volume, to 0.003 eV/Å, and found its force constants by perturbation theory, at 500 eV and Γ. They were interpolated to 4×4×4 wavevectors, with the long-ranged forces of the Born charges. A mode's diffusivity sums its couplings to the others by the heat flux, and we gave that sum's delta function a Gaussian's standard deviation of 1 meV, which is four spacings of the lower half of the modes. The modes have Bose–Einstein statistics, and the structure is frozen at every temperature. Anharmonicity, the long free paths of sound waves, any electrons' heat and a film's interfaces are left out.", "known_error": "It usually reads low, and it failed its check on films. For about 55 bulk oxide glasses at room temperature, it gave a median 0.8 of the measured value, and 0.65 to 1.1 for eight in ten. About a quarter of those were measured as diffusivities, which we multiplied by our own heat capacities. For 19 oxide and nitride films the median was 0.8 too, but that range was 0.5 to 1.6, and it predicted the changes between one laboratory's films no better than assuming none. In–Zn and In–Ga–Zn oxides read 0.45 to 0.75, and no oxide of Hf or Zr could be checked. Other temperatures are nearly unchecked, and the cold values can be much lower still, as Si₃N₄'s was at 100 K.", "at_300_k_w_per_m_k": 0.853, "along_x_y_and_z_at_300_k_w_per_m_k": [0.826, 0.868, 0.865], "by_temperature_w_per_m_k": {"100 K": 0.468, "150 K": 0.622, "200 K": 0.728, "250 K": 0.802, "300 K": 0.853, "400 K": 0.915, "500 K": 0.949, "600 K": 0.968}}, "dielectric_response": {"method": "Perturbation theory in r²SCAN+rVV10 by our DFT code, on a shifted 2×2×2 mesh, with the ions' part from the harmonic modes at Γ. One soft mode can dominate that part in a cell.", "known_error": "These weren't themselves checked against measurements. In 356 oxide cells both constants were a median 2% above those of a method in VASP, whose static constant erred by about 25% against measured oxides. That one was 1.6 to 1.8 times too high for five of nine films with much La or Zr, and only 0.4 to 0.6 of the four highest measured constants, those of Nb₂O₅, SrTa₂O₆, LaLuO₃ and a bismuth borate.", "electronic_dielectric_constant": 4.37, "static_dielectric_constant": 16.7, "mean_born_charges_e": {"O": -2.08, "Sn": 4.01, "Zn": 2.22}}, "run_times": ["r²SCAN+rVV10 relaxation, perturbation theory with a field and Allen–Feldman sums in our DFT code (101 atoms): 658 s on 16 vCPUs (AMD EPYC)."]}